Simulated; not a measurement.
{"formula": "Na8AmSi6O18", "space_group": "R-3m", "property": "band gap", "method": {"name": "HSE06, without phonons or spin–orbit coupling", "program": "our DFT code", "known_error": "We have no test on such magnets, and in our tests on four magnetic dioxides of actinides HSE06 missed the measured gap by 0.3 eV on average."}, "notes": ["With americium this gap may depend on the code: in our one test, of its diiodide, VASP's was 0.4 eV narrower than our DFT code's.", "Spin–orbit coupling, which is left out, splits a partly filled f shell, and may change this gap markedly.", "Coordinates of k are in the reciprocal axes of the conventional cell.", "The remaining notes are on the crystal's structure and ground state.", "Nearly all the compounds of Am from which the hull is built are copies of like elements' compounds, so a missing competing phase is likelier than usual.", "A partly filled 5f shell has several states in r²SCAN, and a calculation can end in one that is up to 0.1 eV per atom above the lowest, with another gap and another ranking of the magnetic orders. In our tests against measurement, r²SCAN bound trivalent americium too weakly, by about 0.8 eV for each Am atom, and tetravalent by 0.4. So it can make americium divalent where it really isn't.", "r²SCAN puts the filled 5f levels of americium too high and the empty ones too low, so the real gap may be much wider than r²SCAN's, as it was by 1.5 to 2 eV in our tests of three dioxides.", "r²SCAN can choose the wrong magnetic order, or give one to a crystal that really has none."], "caution": "The crystal's structure or ground state is in some doubt; see the notes after the results.", "structure": {"cell": {"a": 10.374, "c": 13.394}, "sites": [["Na", "6c", 0, 0, 0.2509], ["Na", "9d", 0.5, 0, 0.5], ["Na", "9e", 0.5, 0, 0], ["Am", "3a", 0, 0, 0], ["Si", "18h", 0.1513, 0.8487, 0.5661], ["O", "18g", 0.2529, 0, 0.5], ["O", "18h", 0.092, 0.908, 0.1099], ["O", "18h", 0.1158, 0.8842, 0.6742]], "relaxed_in": "r²SCAN", "starting_structure": "a guess, made by putting other elements into another crystal's structure, with its cell estimated from like compounds, by learned potentials and a fit to DFT's volumes"}, "values": {"band_gap_eV": 2.86, "gap_type": "direct", "valence_top_at": "zone-boundary point k = (0.5, 0, 0.5)", "conduction_bottom_at": "zone-boundary point k = (0.5, 0, 0.5)", "least_direct_gap_eV": 2.86, "band_gap_with_spin_orbit_eV": null}, "ground_state": {"method": "r²SCAN", "program": "our DFT code", "energy_above_hull_meV_per_atom": 14, "band_gap_eV": 1.0, "band_gap_with_spin_orbit_eV": 0.59, "magnetic_order": "ferromagnetic", "kind_of_order_is_decided_in_this_method": false}, "notes_on_the_results": {"notes": ["Both edges belong to the majority spin.", "HSE06 with spin–orbit coupling isn't set up here for magnets. The change that the coupling makes in r²SCAN would leave a gap of 2.45 eV, but what it does to this partly filled shell there needn't hold in HSE06.", "The remaining notes are on the crystal's structure and ground state.", "The ground state's moments on americium are the spins alone, without the orbital moments that spin–orbit coupling brings. The real moments on americium, and their order, may be quite different, or they may vanish.", "The magnetic order is undecided, since the lowest states are too close to rank with confidence. The spins lie 7.5 Å or more apart and hardly couple, so they would be paramagnetic at all but the lowest temperatures."]}, "run_times": {"this_property": ["Our DFT code, HSE06 single point with band energies, 2 runs (33 atoms, 3×3×3 k-mesh, bands at 4 k-points, spin-polarised): 5.7 to 8.5 min each on 16 vCPUs (Intel Xeon).", "Our DFT code, PBEsol+U single point, 2 runs (33 atoms, 2×2×2 k-mesh, spin-polarised): 26 to 29 s each on 4 vCPUs (Intel Xeon).", "Our DFT code, PBEsol+U search for the lowest filling of the orbitals (33 atoms, 2×2×2 k-mesh, spin-polarised, light settings): 2.1 min on 4 vCPUs (Intel Xeon).", "Together these used 4.0 vCPU-hours."]}}